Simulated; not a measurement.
{"formula": "Sr3ZnIn3", "space_group": "C2/m", "property": "relaxed structure and formation energy", "method": {"name": "r²SCAN", "program": "dft", "known_error": "On alloys and other crystals with few anions or none in our tests, it missed measured formation enthalpies by 0.05 eV per atom and volumes by 1.5% on average. Its competing phases and elements may have used any of our builds. Put on one zero, their energies agreed within 0.13 meV per atom in nine of ten, but about one magnetic run in fifty ended in another state."}, "notes": ["A learned potential took the relaxation's first steps, and DFT finished it. No distortion of lower symmetry was looked for, except any that an order of spins or orbitals brings, so the crystal may be unstable against one.", "The hull is built from a list of measured and predicted phases of these elements, in the same method. Most of those were relaxed by a learned potential and then loosely by DFT, which in a few left the potential's cell as it was.", "The states at the Fermi level are averaged over about 0.1 eV.", "A label such as Sr1 counts that element's sites, in the structure's order.", "The formation energy is relative to fcc Sr (ferromagnetic in r²SCAN, unlike the real metal; the moments lower that metal by about 8 meV per Sr atom), hcp Zn and tetragonal In.", "Our list of phases has no other structure of this formula, so none was compared."], "structure": {"cell": {"a": 12.134, "b": 4.793, "c": 16.486, "beta": 110.54}, "sites": [["Sr", "4i", 0.0392, 0, 0.3896], ["Sr", "4i", 0.1053, 0, 0.9204], ["Sr", "4i", 0.251, 0, 0.2331], ["Zn", "4i", 0.255, 0, 0.6057], ["In", "4i", 0.3559, 0, 0.4567], ["In", "4i", 0.3915, 0, 0.9216], ["In", "4i", 0.456, 0, 0.7603]], "relaxed_in": "r²SCAN", "before_relaxation": {"source": "a calculated one from the Alexandria database", "space_group": "C2/m", "cell": {"a": 12.181, "b": 4.787, "c": 16.654, "beta": 110.12}, "sites": [["Sr", "4i", 0.0362, 0, 0.3884], ["Sr", "4i", 0.1056, 0, 0.9199], ["Sr", "4i", 0.2497, 0, 0.2342], ["Zn", "4i", 0.2575, 0, 0.6063], ["In", "4i", 0.3561, 0, 0.4582], ["In", "4i", 0.3903, 0, 0.9219], ["In", "4i", 0.4593, 0, 0.7608]]}}, "values": {"formation_energy_eV_per_atom": -0.489, "energy_above_hull_meV_per_atom": 28, "cohesive_energy_eV_per_atom": 2.5, "band_gap_eV": 0.0, "states_at_fermi_level_per_eV_per_atom": 0.73, "unenhanced_sommerfeld_coefficient_mJ_per_K2_per_mol_of_atoms": 1.72, "density_g_per_cm3": 4.98, "volume_Å3_per_atom": 32.07, "magnetic_order": "none", "dimensions_of_bonding": 3, "is_polar": false, "nearest_neighbours_Å": {"Zn–In": 2.76, "In–In": 2.97, "Sr–In": 3.39}, "neighbours": {"Sr1": "7 In at 3.39 to 3.69 Å, 4 Zn (2 at 3.44, 1 at 3.60 and 1 at 3.61 Å) and 4 Sr (1 at 4.07, 1 at 4.23 and 2 at 4.28 Å)", "Sr2": "7 In at 3.47 to 3.55 Å and 6 Sr at 4.17 to 4.30 Å", "Sr3": "6 In at 3.45 to 3.52 Å, 2 Zn at 3.60 Å and 6 Sr (1 at 4.17, 1 at 4.23 and 4 at 4.28 Å)", "Zn": "4 In (2 at 2.76, 1 at 2.84 and 1 at 3.10 Å) and 6 Sr (2 at 3.44, 3 at 3.60 and 1 at 3.61 Å)", "In1": "3 Zn (2 at 2.76 and 1 at 3.10 Å, the nearest two 120° apart), 1 In at 3.28 Å and 6 Sr at 3.39 to 3.69 Å", "In2": "2 In at 2.97 and 3.02 Å (110° apart) and 7 Sr at 3.47 to 3.54 Å", "In3": "1 Zn at 2.84 Å, 1 In at 3.02 Å (Zn–In–In 113°) and 7 Sr at 3.46 to 3.55 Å"}, "lowest_mixture_of_other_formulas": [{"formula": "SrIn", "space_group": "Fdd2", "share_of_atoms": 0.743, "formation_energy_eV_per_atom": -0.564, "structure_is_from": "the Materials Project"}, {"formula": "SrZn5", "space_group": "Pnma", "share_of_atoms": 0.171, "formation_energy_eV_per_atom": -0.26, "structure_is_from": "the Materials Project"}, {"formula": "SrIn2", "space_group": "P6_3/mmc", "share_of_atoms": 0.086, "formation_energy_eV_per_atom": -0.621, "structure_is_from": "the Materials Project"}], "energy_above_that_mixture_meV_per_atom": 28}, "notes_on_the_results": {"notes": ["No lower state came from starting with parallel or opposed spins."]}, "run_times": {"relaxation_and_ground_state": ["The learned potential PET-MAD, first guess at the structure, which DFT may not use (14 atoms): 11 s on 4 vCPUs (AMD EPYC).", "r²SCAN single point (14 atoms, 25 k-points, spin-polarised): 64 s on 4 vCPUs (AMD EPYC).", "r²SCAN single point, 11 runs: from 9 s (14 atoms, 120 k-points, light settings) to 56 s (28 atoms, 60 k-points, spin-polarised, light settings) on 16 vCPUs (AMD EPYC), summing to 4.2 min.", "r²SCAN relaxation (14 atoms, 108 k-points, 6 steps): 27 s on 16 vCPUs (AMD EPYC).", "r²SCAN single point with band energies (14 atoms, 120 k-points, bands at 168 k-points): 29 s on 16 vCPUs (AMD EPYC).", "Together these used 87 vCPU-minutes."]}}